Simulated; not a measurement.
{"what": "The passage of one K atom through monolayer 1T-SnS₂ with one S vacancy in the upper face.", "series": ["Metals through monolayer 1T-SnS₂ with one S vacancy in the upper face (the metal changes)", "K through openings in monolayer 1T-SnS₂ (the opening changes)", "K through sheets with one chalcogen vacancy in the upper face (the sheet changes)"], "method": "Plane-wave PAW DFT in our DFT code, with a smooth cutoff about 330 eV, Gaussian smearing of 0.01 eV, a dipole correction and a search for lower electronic states at each minimum and top. Structures, and every value that names no other method, are from r²SCAN+rVV10 on Γ alone, at its own lattice constant. The values of HSE06+rVV10, rev-vdW-DF2, RPBE are single points at those structures, and not their own minima or saddles. HSE06's rVV10 has our DFT code's own fitted damping. RPBE has no dispersion. Each value under energies includes the change that r²SCAN+rVV10 gave on a Γ-centred 3×3 k-mesh. The periodic cell is neutral, with one guest, and the sheet free-standing, with no substrate, metal film or field. Energies are static, with no zero-point or thermal terms, and with collinear spin and no spin–orbit coupling.", "search": "The learned potential PET-MAD-S 1.6 proposed the structures: it dropped the atom on up to ten spots of each face (or of one, where they're alike) and put it at 16 random places in the sheet, all within 2.7 Å of the defect's middle, and relaxed 14 ways through, of which 2 had their minima relaxed in DFT. The minima and tops given here were then relaxed in r²SCAN+rVV10, with every atom free and the cell fixed, the tops by a climbing elastic band. The atom was also dropped into the widest channel in r²SCAN+rVV10 itself. The path is the lowest over all those hops, which may be joined through copies by symmetry. Hops that looked far lower than the highest weren't climbed. No path was tried on which the atom stays behind in place of one of the sheet's, so a lower route may exist.", "lab_check": "The barriers are unchecked, as we found no measured one for a metal's passage through a known opening. Against related measurements, mostly on supported sheets or bulk crystals, r²SCAN+rVV10 missed two of our marks. Taking a top under the free atom's energy plus 0.3 eV as passable, it gave 4 of 5 reported outcomes (3 of them inferred with DFT's help), but not the only one that was blocked, Au at bilayer silica. For K on graphene it gave a binding 46% (0.46 eV) stronger, and a height just over 7% lower, than those on graphite, against marks of 25% and 7%. It met our marks on 6 bond lengths in graphene's holes (1.2% off on average; 4 are EXAFS fits of N-doped carbon powders) and on adatoms' sites and magnetism (5 of 6 right, but not Co's site).", "known_errors": "The search can miss a lower path or minimum. A second one, with other random starts and twice the effort, moved 5 of 58 random cases' barriers by over 0.1 eV: one down by 0.4 eV (53%), and four up by 8 to 14%. Another learned potential led DFT to a barrier over 0.1 eV lower in 2 of 27 (by 4 to 5%), and to such a deeper minimum in 1 of 28 (by 7% of its binding). Cells about twice as large moved 10 barriers by 0.05 eV on average (1.5% of their mean, but 45% of the smallest), and their binding energies by up to 7%, though the cases that depend most on the k-mesh weren't among them. In 4 cases VASP, on the same structures, differed by up to 0.02 eV in the barrier (at most 8%) and up to 0.13 eV in the binding energy (29% of that one).", "definitions": "A minimum counts if the guest has pulled none of the sheet's atoms from its place and lies within 3.5 Å of the defect's axis, or else only where no other was found. A landing is the lowest such one that an atom dropped from that side relaxed into, which can lie within the sheet, or at which the proposed paths stopped at over 2.0 Å from the middle on that side, if the way from there has the same top. A barrier is the path's top over that landing, so it leaves out the energy to get away again afterwards. The binding energy is the free atom's and the empty sheet's, less that of the deepest minimum that counts, which needn't lie on the path. A height is over the sheet's middle plane, as that lies about the atom. The solid metal is bcc K. An atom is out of its place if it has lost over half of its bonds or, except at a landing, if the guest has taken its site. Such exchanges weren't searched for, and can lie much deeper.", "empty_sheet": {"cell": "Sn16S31", "unstrained_lattice_constant_A": 3.655, "faces_are_alike": false, "widest_straight_channel_radius_to_the_nuclei_A": 1.97, "cell_moment_muB": {"r²SCAN+rVV10": 0.0, "HSE06+rVV10": 0.0, "rev-vdW-DF2": 0.0, "RPBE": 0.0}, "highest_filled_and_lowest_empty_level_from_the_upper_vacuum_eV": {"r²SCAN+rVV10": [-6.21, -5.1], "HSE06+rVV10": [-6.47, -4.92]}, "about": "This is the lowest form that was found from starts near the plain cut. One whose atoms have hopped to other sites could be lower.", "largest_move_as_the_opening_relaxed_A": 0.54}, "free_atom_moment_muB": {"r²SCAN+rVV10": 1.0, "HSE06+rVV10": 1.0, "rev-vdW-DF2": 1.0, "RPBE": 1.0}, "energies": {"barrier_from_above_eV": {"r²SCAN+rVV10": 2.21, "HSE06+rVV10": 2.17, "rev-vdW-DF2": 2.06, "RPBE": 2.12}, "barrier_from_below_eV": {"r²SCAN+rVV10": 2.53, "HSE06+rVV10": 2.51, "rev-vdW-DF2": 2.37, "RPBE": 2.4}, "binding_energy_eV": {"r²SCAN+rVV10": 3.11, "HSE06+rVV10": 2.98, "rev-vdW-DF2": 2.92, "RPBE": 2.54}, "top_over_the_free_atom_eV": {"r²SCAN+rVV10": -0.59, "HSE06+rVV10": -0.47, "rev-vdW-DF2": -0.55, "RPBE": -0.14}, "deepest_minimum_over_the_solid_metal_eV": {"r²SCAN+rVV10": -2.19}, "top_over_the_solid_metal_eV": {"r²SCAN+rVV10": 0.33}, "deepest_minimum_over_an_adatom_on_the_perfect_sheet_eV": {"r²SCAN+rVV10": -0.37, "HSE06+rVV10": -0.41, "rev-vdW-DF2": -0.27, "RPBE": -0.29}, "top_over_an_adatom_on_the_perfect_sheet_eV": {"r²SCAN+rVV10": 2.16, "HSE06+rVV10": 2.1, "rev-vdW-DF2": 2.1, "RPBE": 2.12}}, "agreement": {"barrier_from_above": "The 4 functionals span 0.15 eV (7% of r²SCAN+rVV10's value), and agree on the sign.", "binding_energy": "The 4 functionals span 0.57 eV (18% of r²SCAN+rVV10's value), and agree on the sign.", "top_over_the_free_atom": "The 4 functionals span 0.45 eV (76% of r²SCAN+rVV10's value), and agree on the sign."}, "rates": {"about": "log₁₀ of the passages a second of an atom at the upper landing, by Arrhenius's law with an assumed, and not calculated, attempt frequency of 10¹³ per second. It leaves out getting away on the far side, and the atom's leaving by easier ways.", "at_100_C": {"r²SCAN+rVV10": -16.8, "HSE06+rVV10": -16.3, "rev-vdW-DF2": -14.8, "RPBE": -15.6, "spread_in_decades": 2.0}, "at_400_C": {"r²SCAN+rVV10": -3.5, "HSE06+rVV10": -3.2, "rev-vdW-DF2": -2.4, "RPBE": -2.9, "spread_in_decades": 1.1}}, "landing_from_above": {"height_A": 3.21, "nearest_neighbours_A": {"S": [3.2, 3.3], "Sn": [3.69]}, "guest_hirshfeld_moment_muB": 0.01, "guest_bader_charge_e": 0.89, "largest_move_of_a_sheet_atom_A": 0.27, "cell_moment_muB": {"r²SCAN+rVV10": 1.0, "HSE06+rVV10": 1.0, "rev-vdW-DF2": 1.0, "RPBE": 1.0}, "highest_filled_and_lowest_empty_level_from_the_upper_vacuum_eV": {"r²SCAN+rVV10": [-4.72, -4.39], "HSE06+rVV10": [-4.89, -4.24]}}, "landing_from_below": {"height_A": -3.92, "nearest_neighbours_A": {"S": [3.05, 3.1, 3.12]}, "guest_hirshfeld_moment_muB": 0.01, "guest_bader_charge_e": 0.89, "largest_move_of_a_sheet_atom_A": 0.36, "cell_moment_muB": {"r²SCAN+rVV10": 1.0, "HSE06+rVV10": 1.0, "rev-vdW-DF2": 1.0, "RPBE": 1.0}, "highest_filled_and_lowest_empty_level_from_the_upper_vacuum_eV": {"r²SCAN+rVV10": [-5.63, -5.27], "HSE06+rVV10": [-5.78, -5.11]}}, "top_of_the_path": {"height_A": -0.52, "nearest_neighbours_A": {"S": [2.81, 2.81, 2.82, 3.12, 3.12], "Sn": [3.41]}, "guest_hirshfeld_moment_muB": 0.04, "guest_bader_charge_e": 0.75, "sheet_bonds_opened": ["S–Sn from 2.64 to 5.07 Å"], "largest_move_of_a_sheet_atom_A": 2.23, "cell_moment_muB": {"r²SCAN+rVV10": 1.0, "HSE06+rVV10": 1.0, "rev-vdW-DF2": 1.0, "RPBE": 1.0}, "highest_filled_and_lowest_empty_level_from_the_upper_vacuum_eV": {"r²SCAN+rVV10": [-5.4, -5.02], "HSE06+rVV10": [-5.44, -4.84]}, "energy_of_bending_the_sheet_alone_eV": 2.6}, "path": {"about": "From above to below, in r²SCAN+rVV10, without the finer mesh. Energies count from the landing from above, and the images' include the smearing's entropy.", "steps": [{"minimum_eV": 0.0, "height_A": 3.21, "nearest_neighbours_A": {"S": [3.2, 3.3], "Sn": [3.69]}}, {"hop": "climbed", "top_eV": 1.75, "images_height_A": [3.21, 3.41, 3.52, 3.55, 3.39, 3.1, 2.8, 2.11, 1.45], "images_eV": [0.0, 0.24, 0.51, 1.06, 1.58, 1.75, 1.56, 1.33, 1.17], "images_cell_moment_muB": [1.0, 1.0, 1.0, 1.0, 1.0, 1.0, 1.0, 1.0, 1.0]}, {"minimum_eV": 1.17, "height_A": 1.45, "nearest_neighbours_A": {"S": [3.09, 3.09, 3.19, 3.19], "Sn": [3.63, 3.66, 3.66]}}, {"hop": "climbed", "top_eV": 2.14, "images_height_A": [1.45, 0.59, 0.03, -0.52, -0.97, -2.0, -3.18, -3.88, -3.92], "images_eV": [1.17, 1.35, 1.95, 2.14, 2.05, 1.72, 0.64, -0.03, -0.31], "images_cell_moment_muB": [1.0, 1.0, 1.0, 1.0, 1.0, 1.0, 1.0, 1.0, 1.0]}, {"minimum_eV": -0.31, "height_A": -3.92, "nearest_neighbours_A": {"S": [3.05, 3.1, 3.12]}}], "crosses_this_far_from_the_axis_A": 1.8, "higher_paths_tops_eV": [2.48]}, "structures": {"about": "Cartesian positions in Å, from r²SCAN+rVV10, of the guest and of 24 of the sheet's atoms about its way.", "cell": [[14.62, 0.0, 0.0], [-7.31, 12.662, 0.0], [0.0, 0.0, 17.0]], "empty": ["Sn -1.66 0.96 0.51", "S -1.89 -1.12 -1.50", "Sn -3.61 4.19 0.14", "S -1.78 3.39 1.67", "S -3.45 1.99 -1.14", "Sn -0.08 -2.30 -0.35", "S 1.70 -3.05 1.30", "S 0.00 -4.39 -1.63", "Sn 1.95 1.22 -0.35", "S 3.49 0.05 1.30", "S 1.73 -1.00 -1.58", "Sn -0.02 4.22 0.03", "S 1.86 3.09 1.40", "S 0.03 2.20 -1.50", "S -1.86 5.27 -1.41", "Sn 3.62 -2.09 -0.10", "S 3.81 2.20 -1.63", "S 1.82 5.29 -1.45", "Sn -5.43 1.03 0.14", "S -3.83 -0.15 1.67", "S -5.50 -1.03 -1.41", "S -5.50 3.18 1.57", "Sn -3.67 -2.10 0.03", "S -1.75 -3.16 1.40"], "landing_from_above": ["K 0.73 -0.58 3.04", "Sn -1.68 0.91 0.24", "S -2.02 -1.13 -1.57", "Sn -3.61 4.18 0.11", "S -1.76 3.30 1.60", "S -3.52 2.03 -1.24", "Sn -0.10 -2.09 -0.22", "S 1.85 -3.11 1.43", "S -0.01 -4.27 -1.47", "Sn 1.97 1.19 -0.49", "S 3.45 0.06 1.29", "S 1.86 -1.02 -1.67", "Sn -0.02 4.20 -0.01", "S 1.82 3.01 1.34", "S 0.02 2.17 -1.60", "S -1.85 5.27 -1.43", "Sn 3.62 -2.11 -0.09", "S 3.85 2.22 -1.65", "S 1.82 5.28 -1.44", "Sn -5.44 1.04 0.12", "S -3.78 -0.11 1.63", "S -5.52 -1.04 -1.40", "S -5.49 3.17 1.56", "Sn -3.69 -2.11 0.05", "S -1.84 -3.16 1.50"], "landing_from_below": ["K -1.95 1.00 -3.66", "Sn -1.68 0.91 0.45", "S -1.97 -1.17 -1.52", "Sn -3.62 4.21 0.13", "S -1.76 3.34 1.61", "S -3.50 2.01 -1.18", "Sn -0.07 -2.11 -0.05", "S 1.87 -3.13 1.44", "S 0.00 -4.23 -1.45", "Sn 2.00 1.18 -0.42", "S 3.52 0.06 1.29", "S 1.82 -1.00 -1.61", "Sn -0.02 4.22 -0.01", "S 1.83 3.04 1.32", "S 0.06 2.18 -1.57", "S -1.86 5.26 -1.45", "Sn 3.62 -2.10 -0.08", "S 3.84 2.21 -1.67", "S 1.81 5.28 -1.49", "Sn -5.47 1.02 0.14", "S -3.82 -0.13 1.65", "S -5.50 -1.03 -1.42", "S -5.50 3.17 1.55", "Sn -3.70 -2.13 0.05", "S -1.89 -3.20 1.51"], "top_of_the_path": ["K -1.75 1.01 -0.69", "Sn -1.85 1.07 2.72", "S -1.87 -1.55 -1.84", "Sn -3.70 4.18 -0.06", "S -1.81 3.27 1.46", "S -4.04 2.33 -1.67", "Sn -0.07 -2.34 -0.41", "S 1.70 -3.07 1.32", "S 0.04 -4.45 -1.60", "Sn 1.99 1.23 -0.41", "S 3.51 0.06 1.32", "S 1.76 -1.02 -1.58", "Sn 0.06 4.22 -0.14", "S 1.82 3.07 1.36", "S 0.41 2.40 -1.84", "S -1.85 5.28 -1.47", "Sn 3.65 -2.11 -0.05", "S 3.88 2.19 -1.60", "S 1.90 5.36 -1.46", "Sn -5.47 1.12 -0.06", "S -3.73 -0.07 1.46", "S -5.50 -1.04 -1.47", "S -5.49 3.17 1.50", "Sn -3.62 -2.16 -0.14", "S -1.75 -3.12 1.36"]}, "run_times": ["relaxation with r²SCAN+rVV10 in our DFT code (3 atoms): 7 s on 8 vCPUs (AMD EPYC).", "starting structures, relaxed by the learned potential PET-MAD-S 1.6 (47 atoms): 28 s on 4 vCPUs (AMD EPYC).", "r²SCAN+rVV10 relaxations in our DFT code, with searches for lower electronic states, 25 runs (47 to 48 atoms): 24 to 260 s each on 16 vCPUs (AMD EPYC, Intel Xeon).", "a search for resting places and paths, by the learned potential PET-MAD-S 1.6 (48 atoms): 805 s on 8 vCPUs (Intel Xeon).", "r²SCAN+rVV10 climbing elastic band in our DFT code, with a search for lower electronic states at its top, 3 runs (48 atoms): 505 to 814 s each on 16 vCPUs (AMD EPYC, Intel Xeon).", "single points in our DFT code, with searches for lower electronic states, by r²SCAN+rVV10, rev-vdW-DF2, RPBE, 5 runs (1 to 48 atoms): 65 to 544 s each on 16 vCPUs (AMD EPYC, Intel Xeon).", "HSE06+rVV10 single point in our DFT code, started from r²SCAN+rVV10's, with searches for lower electronic states, 3 runs (48 atoms): 16 to 28 s each on one H100.", "single points in our DFT code, with searches for lower electronic states, by r²SCAN+rVV10 (47 atoms): 30 s on 16 vCPUs (Intel Xeon).", "HSE06+rVV10 single point in our DFT code, started from r²SCAN+rVV10's, with searches for lower electronic states, 2 runs (1 to 47 atoms): 12 to 17 s each on one H200.", "r²SCAN+rVV10 relaxation of the solid metal in our DFT code (1 atoms): 13 s on 8 vCPUs (AMD EPYC)."]}